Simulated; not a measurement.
{"formula": "Mg3InGa7", "space_group": "Cmcm", "property": "optical response and colour of a metal", "method": {"name": "r²SCAN", "program": "dft", "known_error": "In our tests on 21 metals, its reflectance near 633 nm missed the measured one by 4 percentage points in the median, but by 19 to 28 in copper, TiN and AuAl₂, and in an earlier test by 38 in VN."}, "notes": ["The spectrum is that of independent particles, without local fields or spin–orbit coupling. The free electrons' damping isn't calculated, but taken as 0.1 eV. The transitions between bands are smeared by 0.1 eV, and their lifetimes, which would smooth peaks and dips, are left out.", "A reflectance is a flat surface's at normal incidence, and the colour is that of its mirror reflection in daylight. They and ε are means over polarisations. The film is free-standing and has that mean ε, and the sunlight is AM1.5G. The sphere is far smaller than the wavelength, and a value for a range is a mean over photon energy. The dip is the lowest clear local minimum from 390 to 750 nm, and its place is only rough.", "The lowest plasmon is taken as the first energy at which ε₁ rises through zero with an ε₂ under 2, or under 5 if that zero is sharp. The strongest peak of energy loss can lie far higher. Over 8 eV ε₁ often grazes zero, so the plasmon can be many eV wide, and another zero could have counted. Its energy hasn't been tested against measurement."], "caution": "The crystal's structure or ground state is in some doubt; see the notes after the results.", "values": {"unscreened_plasma_energy_of_free_electrons_eV": 4.64, "least_unscreened_plasma_energy_over_polarisations_eV": 3.47, "polarisation_of_plasmon_and_onset": "along a", "lowest_plasmon_eV": 13.07, "interband_onset_eV": null, "reflectance_percent": {"450 nm": 78, "550 nm": 74, "633 nm": 74, "650 nm": 74}, "permittivity_at_633_nm": {"ε1": -21, "ε2": 33}, "dip_in_reflectance": {"wavelength_nm": 610, "reflectance_percent": 73}, "interband_ε2": {"0.5 eV": 145, "0.75 eV": 115, "1 eV": 88, "1.25 eV": 62, "1.5 eV": 50, "2 eV": 32, "3 eV": 14, "5 eV": 2.6}, "plasmonic_quality_−ε1/ε2_at_633_nm": 0.63, "colour_CIELAB": {"L*": 89, "a*": 1, "b*": -2, "C*": 3}, "sunlight_absorbed_by_an_opaque_piece_percent": 24, "daylight_through_a_10_nm_film_percent": 11, "width_of_hyperbolic_range_eV": 0.0, "absorption_of_a_small_sphere_in_water_um2_per_um3": {"400 to 700 nm": 6.7, "700 to 1350 nm": 2.3}, "mean_interband_ε2_from_800_to_2500_nm": 87}, "structure": {"cell": {"a": 4.105, "b": 19.721, "c": 10.88}, "sites": [["Mg", "4c", 0, 0.2077, 0.25], ["Mg", "8f", 0, 0.0685, 0.5983], ["In", "4c", 0, 0.0639, 0.25], ["Ga", "4c", 0, 0.3571, 0.25], ["Ga", "8f", 0, 0.2158, 0.6204], ["Ga", "8f", 0, 0.3336, 0.5137], ["Ga", "8f", 0, 0.457, 0.5854]], "relaxed_in": "r²SCAN", "starting_structure": "a calculated one from the Alexandria database"}, "ground_state": {"method": "r²SCAN", "program": "dft", "energy_above_hull_meV_per_atom": 103, "magnetic_order": "none"}, "notes_on_the_results": {"notes": ["The free electrons' plasma energy is 4.64 eV (5.6 along a, 3.5 along b and 4.6 along c). The plasmon is given for light polarised along a, where the crystal conducts best. With the transitions between bands, the lowest plasmon lies at 13.07 eV, where that polarisation's ε₁ rises through zero and ε₂, with the free electrons' part, is 0.11.", "For light polarised along a, the ε₂ of the transitions between bands is already over 1 at 0.3 eV, the lowest energy that is looked at, so no onset is given. A clear window, in which it stays under 1 just above the plasmon, is looked for only where the plasmon lies under 5 eV.", "At 633 nm, by axis, ε is −14 + 32i along a, −9.9 + 37i along b and −39 + 30i along c. Depending on the polarisation, it reflects 69% along a, 68% along b and 83% along c, a contrast of 16 points by the unrounded values.", "The absorption of a small sphere of it in water has no strong, clear peak between 0.5 and 5 eV, but rises to 62 μm² per μm³ by 5 eV. The sphere's plasmon needs ε₁ near −3.5 and a small ε₂.", "From 0.36 eV to 1.03 eV, ε₁ is negative for one polarisation and positive for another. But to count as hyperbolic it has to be larger in size than ε₂ in both, and no such range is 0.05 eV wide. Within that stretch it comes nearest at 0.57 eV, where ε is −79 + 126i along a, 22 + 103i along b and −22 + 195i along c.", "The remaining notes are on the crystal's structure and ground state.", "The crystal's relaxation moved far from the starting structure."]}, "run_times": {"this_property": ["r²SCAN single point with independent-particle optics (22 atoms, 192 k-points, 96-point k-mesh for the optics, 263 bands, k·p interpolation between the k-points): 3.2 min on 16 vCPUs (Intel Xeon)."]}}